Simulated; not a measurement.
{"formula": "TiNbS4", "space_group": "C2/m", "property": "orbital make-up of the electronic states", "method": {"name": "r²SCAN+rVV10, with Löwdin's projections of the states", "program": "our DFT code", "known_error": "In our tests on 61 crystals, our DFT code and VASP agreed within 0.05 eV on a centre and 1 point on a share nine times in ten, but another choice of orbitals often changes a share by 10 to 60% of itself, and typically moves a centre by 0.1 eV, or by 0.3 for an early metal's d and 0.7 for a metal's p."}, "notes": ["Our DFT code projects the states on free atoms' orbitals, made orthogonal by Löwdin's method, and our own script averages over energy, so counts and shares are approximate.", "A shell's centre is the mean energy of the middle 80% of its filled states, over all its element's atoms, and its marks are the means around their 10% and 90% points. Its count includes its share of the bonds, so a formally empty shell has one too.", "Energies are from the Fermi level, and states are counted down to −17 eV. A shell may have gaps between its marks, so its centre is a mean and needn't be a level. Weight in a distant band can pull a mark far out, and the centre too.", "Densities of states are of both spins, and are converged to about 5%, except beside narrow peaks and in dips. Those at the Fermi level are averaged over about 0.1 eV, so beside a steep edge they take in its tail.", "The rest of the states lies in shells that aren't named, such as most elements' outer s, or in no orbital, as between the atoms. Most metals' empty p shells aren't projected on, so their neighbours' counts and shares take in part of that weight."], "structure": {"cell": {"a": 13.057, "b": 3.382, "c": 5.877, "beta": 116.57}, "sites": [["Ti", "2a", 0, 0, 0], ["Nb", "2d", 0, 0.5, 0.5], ["S", "4i", 0.1274, 0, 0.7987], ["S", "4i", 0.3753, 0, 0.7129]], "relaxed_in": "r²SCAN+rVV10", "starting_structure": "a calculated one from the Materials Project"}, "values": {"filled_shells": {"Ti 3d": {"electrons_per_atom": 2.7, "centre_eV": -3.5, "lower_mark_eV": null, "upper_mark_eV": -1.0}, "Nb 4d": {"electrons_per_atom": 3.9, "centre_eV": null, "lower_mark_eV": null, "upper_mark_eV": -0.9}, "S 3p": {"electrons_per_atom": 4.5, "centre_eV": -3.55, "lower_mark_eV": -5.4, "upper_mark_eV": -1.7}}, "states_at_the_fermi_level_per_eV_per_atom": 0.39, "mean_states_per_eV_per_atom_in_ranges_from_the_fermi_level": {"−1.5 to 0 eV": 0.22, "−0.3 to 0 eV": 0.37, "0 to 0.3 eV": 0.52, "0 to 1.5 eV": 0.66}, "shares_at_the_fermi_level_percent": {"Nb 4d": 41, "Ti 3d": 29, "S 3p": 25, "the rest": 5}, "states_at_the_fermi_level_per_eV_per_atom_of_its_element": {"Ti 3d": 0.67, "Nb 4d": 0.96, "S 3p": 0.15}}, "ground_state": {"method": "r²SCAN+rVV10", "program": "our DFT code", "energy_above_hull_meV_per_atom": 24, "magnetic_order": "none"}, "notes_on_the_results": {"notes": ["Part of Nb 4d lies far down, among the s bands, which pull its lower mark down to −10.1 eV, and can pull its centre too, which comes out at −4.12 eV, so neither is given as a value.", "Part of Ti 3d lies far down, among the s bands, which pull its lower mark down to −8.3 eV, so that isn't given as a value.", "Within 1.5 eV of the Fermi level the density of states, per eV and atom and averaged over about 0.1 eV, is highest (1.35) at the upper end of that range. Within 1.5 eV of the Fermi level it is lowest (0.056) at −0.70 eV."]}, "run_times": {"this_property": ["Our DFT code, r²SCAN+rVV10 single point with density of states (6 atoms, 847 k-points, 5,200-point k-mesh for the density of states): 31 s on 16 vCPUs (AMD EPYC)."]}}